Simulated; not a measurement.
{"step": "Zr(CH3NCH2)(N(CH3)2)* → Zr(N(CH3)2)* + CH3NCH2*", "face": "D0₂₃-ZrAl₃(110)", "about": "Part of a network of reactions for the thermal atomic layer deposition of ZrAl3 on itself. The slab was cut from the crystal at rev-vdW-DF2's lattice (a = 4.007, c = 17.296 Å), and is 8.6 Å thick, with its lowest 57% of atoms held and Al outermost. In rev-vdW-DF2 it had the lowest surface energy of 26 endings of 5 low-index faces that aren't polar, each in its smallest cell, at chemical potentials midway between those of the film's equilibria with its two neighbouring solids. In rev-vdW-DF2's tests of this slab with Cl, CO and an adatom, a finer k-mesh than the energies' moved an energy of adsorption by up to 0.03 eV (1.9%), a wider cell (where the site was the same) by 0.01 eV (0.7%), and more held layers by 0.05 eV (3.6%), where the percentages are of those energies' mean size. The film is taken to be this form of the crystal, though it may grow in another, or be amorphous.", "method": "Plane-wave PAW DFT in our DFT code. rev-vdW-DF2 made the structures and vibrations, from starts that learned potentials proposed, and r²SCAN+rVV10, optB88-vdW and RPBE are single points on those structures. optB88-vdW is close kin to rev-vdW-DF2, so their agreement shows little, and RPBE has no dispersion, so it binds large fragments too weakly. A star marks what is adsorbed. Each fragment is alone in its cell on a clean face, where a film that grows is crowded and rough. Energies are electronic, with no zero-point energy unless they say so. The slab is Al66Zr18, with its lowest 48 atoms held, in a cell of 1.47 nm² by 27.5 Å, with a dipole correction. Its k-mesh is 2×2 shifted for structures and 3×3 shifted for energies, which are extrapolated from a Gaussian smearing of 0.2 eV. Each energy had a search for lower electronic states. rev-vdW-DF2's also tested for a magnet, and the other methods have spin only where it found one. Wavenumbers are with the slab held still, so by the reduced mass the stretch of a bond to one of its atoms is too low, by up to about half where that atom is much the lighter. Reactants and products are each at their lowest found, and apart, from runs that aren't among those timed here. Atoms count as bonded within 1.22 times the sum of their covalent radii plus 0.1 Å, and hollows of different stacking aren't told apart.", "search": "The learned potential PET-MAD began 18 scans and 40 guesses with the bonds half made, and refined the lowest, which it also tried at 24 other places. Another learned potential climbed from 32 copies of the lowest tops. DFT tried 3 of the lowest paths, and a lower one may exist. Moves between sites and conformers are taken to be faster than the step. One calculator jumped between all these structures, which is the likely cause of any warning on its trajectory's energy.", "known_errors": ["Against 15 barriers of small molecules on Ru, Rh, Ir and NiAl, derived from measurements (three are those of functionals that match molecular beams, one of them RPBE), the mean absolute error was 0.41 eV (46% of the mean size) in rev-vdW-DF2, 0.50 (55%) in r²SCAN+rVV10, 0.35 (39%) in optB88-vdW and 0.16 (18%) in RPBE. On average rev-vdW-DF2 put the 7 from the gas 0.56 eV (77%) too low, the 5 splittings on the surface 0.29 eV (31%) too low and the 3 recombinations 0.28 eV (22%) too high. In rev-vdW-DF2, 29 differences between them of over 0.2 eV (0.87 on average) were 58% off, and 86% had the right sign. So rev-vdW-DF2 missed our pass mark (0.2 eV and 25%, with differences under 50% off and 85% right in sign). RPBE met it. Trends between faces are barely tested. No measured case had a halogen, a precursor or a large ligand, or was on Mo or a silicide.", "In all 26 whole reactions that were checked against tabulated enthalpies (of metal halides, carbonyls and RuO₄), all four methods put the way from the gaseous precursor to the film too far uphill, by a mean 1.6 to 1.9 eV a molecule (47% to 57% of the mean size). Their spread doesn't show this error, and how it's shared among the steps is unknown.", "A random 162 steps were searched again on PET-MAD alone, about three times as hard and from another seed. In rev-vdW-DF2 its top was over 0.1 eV lower (about 14% of a typical barrier) in 24, and that much higher in 11. Only 10 of the lower ones were converged saddles that lead to the products, and those were at most 0.5 eV lower.", "As a test of the program alone, VASP made r²SCAN+rVV10 single points on the same structures for 1099 steps of smaller fragments without spin. Its barriers differed from our DFT code's by a mean 0.004 eV (0.6% of their mean size), and by at most 0.03."], "outcome": "The top is a saddle that was converged on DFT's forces, with a negative curvature along its mode. DFT relaxations from its two sides gave the structures before and after it. Those could stop at 0.05 eV/Å, so either may be a shelf and no true minimum.", "top_above_the_reactants_eV": {"rev-vdW-DF2": 1.47, "r²SCAN+rVV10": 1.62, "optB88-vdW": 1.38, "RPBE": 1.01, "range": "0.61 eV, 45% of their mean size (0.24 eV without RPBE)"}, "reaction_energy_eV": {"rev-vdW-DF2": 0.96, "r²SCAN+rVV10": 1.08, "optB88-vdW": 0.91, "RPBE": 0.66, "range": "0.42 eV, 47% of their mean size (0.17 eV without RPBE)", "signs": "agree"}, "rates": {"about": "By transition-state theory, at kT/h over the highest in free energy of the top and the two sides, with no tunnelling, diffusion or count of equivalent paths. Where two fragments meet, a constant is per site, and is to be multiplied by both coverages. The adsorbate's atoms vibrate harmonically on a rigid slab, with imaginary modes and those under 50 cm⁻¹ raised to that, which understates the entropy of what is loosely bound.", "°C": [200, 300, 400], "forward": {"rev-vdW-DF2_zero_point_change_to_the_top_eV": -0.03, "rev-vdW-DF2_prefactor_over_the_top_at_300_°C_per_s": "9.4e+13", "log10_rate_constant_per_s": {"rev-vdW-DF2": [-1.5, 1.3, 3.2], "r²SCAN+rVV10": [-3.0, 0.0, 2.1], "optB88-vdW": [-0.5, 2.1, 3.9], "RPBE": [3.5, 5.4, 6.7], "range": [6.5, 5.4, 4.6], "range_without_RPBE": [2.5, 2.1, 1.8]}}, "backward": {"rev-vdW-DF2_zero_point_change_to_the_top_eV": -0.03, "rev-vdW-DF2_prefactor_over_the_top_at_300_°C_per_s": "1.1e+13", "log10_rate_constant_per_s": {"rev-vdW-DF2": [7.9, 8.8, 9.5], "r²SCAN+rVV10": [7.5, 8.5, 9.2], "optB88-vdW": [8.3, 9.2, 9.8], "RPBE": [9.7, 10.3, 10.7], "range": [2.2, 1.8, 1.5], "range_without_RPBE": [0.8, 0.7, 0.6]}}}, "in_rev-vdW-DF2": {"apart": {"Zr(CH3NCH2)(N(CH3)2)*": "Zr to 5 Al and 1 Zr; C to 1 Al; N to 1 Al (×2)", "Zr(N(CH3)2)*": "Zr to 5 Al", "CH3NCH2*": "C to 1 Al; N to 1 Al and 1 Zr"}, "along_the_path": {"before": {"eV_against_the_top_on_the_structures_mesh": -0.91, "parting_Zr1–N5_Å": 2.26, "bonded": "Zr to 5 Al; C to 1 Al; N to 1 Al"}, "top": {"eV_against_the_top_on_the_structures_mesh": 0.0, "parting_Zr1–N5_Å": 3.49, "bonded": "Zr to 5 Al and 1 Zr; C to 1 Al; N to 1 Al"}, "after": {"eV_against_the_top_on_the_structures_mesh": -0.48, "parting_Zr1–N5_Å": 4.39, "bonded": "Zr to 5 Al and 1 Zr; C to 1 Al; N to 1 Al and 1 Zr"}}, "at_the_top": {"bonds_to_the_slab_Å": {"Zr1–Al(s)": [2.8, 2.84, 2.92, 2.92, 2.97], "Zr1–Zr(s)": [3.84], "C2–Al(s)": [2.03], "N5–Al(s)": [1.86]}, "own_bonds_Å": {"C2–N5": 1.47, "N5–C6": 1.45, "Zr1–N14": 2.03, "C10–N14": 1.44, "Zr1–C15": 2.76, "N14–C15": 1.45}, "bader_charge_e": -0.58, "bader_charges_e": {"Zr1": 1.27, "C2": -0.31, "N5": -1.33, "C6": 0.34, "C10": 0.37, "N14": -1.16, "C15": 0.32}, "work_function_eV": {"clean": 4.21, "with_it": 3.83}, "d_band_centre_of_the_bonded_atoms_when_clean_eV": 1.24, "largest_move_of_a_slab_atom_Å": 0.4, "wavenumbers_cm-1": "63i 34 42 75 85 97 120 131 143 166 187 203 249 260 274 280 307 406 516 565 608 904 906 1049 1052 1062 1072 1085 1102 1141 1159 1185 1234 1369 1380 1395 1402 1411 1419 1428 1439 1442 1469 2774 2844 2859 2870 2877 2880 2894 2903 2912 2972 3004", "structure_Å": "Zr1 0.00 0.00 1.28; C2 -4.26 -0.91 2.04; H3 -5.22 -0.61 2.51; H4 -3.76 -1.61 2.75; N5 -3.44 0.29 1.80; C6 -3.51 1.28 2.86; H7 -2.88 2.15 2.62; H8 -3.19 0.86 3.83; H9 -4.55 1.64 2.99; C10 1.07 0.96 4.24; H11 1.69 1.71 3.73; H12 0.39 1.48 4.94; H13 1.74 0.32 4.85; N14 0.33 0.18 3.28; C15 -0.53 -0.84 3.85; H16 0.03 -1.61 4.40; H17 -1.09 -1.38 3.04; H18 -1.30 -0.41 4.52; Zr(s) 1.80 2.02 -1.45; Al(s) -0.11 -0.05 -1.52; Al(s) -2.64 0.51 0.14; Al(s) -0.65 2.49 0.09; Al(s) 0.41 -2.55 -0.19; Al(s) 2.44 -0.57 -0.22; Al(s) -4.65 -1.70 0.21"}}, "run_times": ["a search for a fragment's poses with the learned potential PET-MAD (102 atoms): 1,004 s on 16 vCPUs (Intel Xeon).", "a search for a step's saddles with the learned potential PET-MAD (102 atoms): 3,008 s on 16 vCPUs (Intel Xeon).", "rev-vdW-DF2 search for a saddle and its ends in our DFT code, with the learned potential PET-MAD choosing the steps, 2 runs (102 atoms): 871 to 3,115 s each on 16 vCPUs (Intel Xeon).", "rev-vdW-DF2 relaxation of a slab in our DFT code (84 atoms): 34 s on 16 vCPUs (Intel Xeon).", "rev-vdW-DF2 single point on a slab in our DFT code, with a search for lower electronic states, 3 runs (84 to 102 atoms): 20 to 379 s each on 16 vCPUs (AMD EPYC).", "r²SCAN+rVV10 single point on a slab in our DFT code, with a search for lower electronic states, 2 runs (84 to 102 atoms): 112 to 473 s each on 16 vCPUs (AMD EPYC, Intel Xeon).", "optB88-vdW single point on a slab in our DFT code, with a search for lower electronic states, 2 runs (84 to 102 atoms): 64 to 71 s each on 16 vCPUs (AMD EPYC).", "RPBE single point on a slab in our DFT code, with a search for lower electronic states, 2 runs (84 to 102 atoms): 30 to 65 s each on 16 vCPUs (AMD EPYC, Intel Xeon).", "searches for saddles and their ends with a learned potential, and not DFT (102 atoms): 19 s on one shared H100.", "rev-vdW-DF2 force constants of an adsorbate by finite differences in our DFT code, 3 runs (102 atoms): 414 to 1,585 s each on 16 vCPUs (AMD EPYC, Intel Xeon)."]}